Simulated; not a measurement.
{"formula": "Ba3CaSn2O9", "space_group": "P-3m1", "property": "magnetic ordering temperature, exchange couplings and magnons", "method": {"name": "r²SCAN linear response, with a classical Monte Carlo", "program": "The DFT code and UppASD 6.0.2"}, "notes": ["These values belong to the calculated collinear order, which may well not be the real one, and another order would have others.", "The spins are turned slightly, with all the electrons free to relax, and the energy is mapped on E = −Σ J e·e over pairs of unit vectors, so a positive J favours parallel spins.", "The Curie–Weiss temperature is much rougher than an ordering temperature, and can have the wrong sign where couplings compete.", "A coupling's neighbours are the number of such pairs that an atom of its first site has, on average.", "An element's sites are numbered as they come in the structure.", "The values leave out spin–orbit coupling.", "The remaining notes are on the crystal's structure and ground state.", "r²SCAN can give a metal moments that are too large, or that the real one lacks, and can choose the wrong order."], "caution": "Some of these results are doubtful; see the notes after them.", "values": {"curie_temperature_K": 200, "mean_field_temperature_K": 313, "curie_weiss_temperature_K": 313, "model_keeps_the_order": true, "magnon_bandwidth_meV": 805, "spin_wave_stiffness_meV_Å2": 816, "exchange_stiffness_pJ_per_m": 2.9, "mean_spins_with_what_they_induce_μB": {"O2": 0.33}, "chief_couplings": [{"pair": "O2–O2", "distance_Å": 2.82, "neighbours": 2, "J_meV": 20.6}, {"pair": "O2–O2", "distance_Å": 3.11, "neighbours": 2, "J_meV": 12.9}, {"pair": "O2–O2", "distance_Å": 3.26, "neighbours": 2, "J_meV": 2.1}, {"pair": "O2–O2", "distance_Å": 4.31, "neighbours": 2, "J_meV": 1.1}, {"pair": "O2–O2", "distance_Å": 5.14, "neighbours": 4, "J_meV": -3.6}, {"pair": "O2–O2", "distance_Å": 5.83, "neighbours": 2, "J_meV": 1.1}, {"pair": "O2–O2", "distance_Å": 5.93, "neighbours": 4, "J_meV": 4.9}, {"pair": "O2–O2", "distance_Å": 5.93, "neighbours": 2, "J_meV": 1.1}, {"pair": "O2–O2", "distance_Å": 8.74, "neighbours": 2, "J_meV": 1.6}]}, "structure": {"cell": {"a": 5.927, "c": 7.493}, "sites": [["Ba", "1a", 0, 0, 0], ["Ba", "2d", "1/3", "2/3", 0.3359], ["Ca", "1b", 0, 0, 0.5], ["Sn", "2d", "1/3", "2/3", 0.8449], ["O", "3e", 0.5, 0, 0], ["O", "6i", 0.1749, 0.8251, 0.6812]], "relaxed_in": "r²SCAN", "starting_structure": "a calculated one from the Alexandria database"}, "ground_state": {"method": "r²SCAN", "program": "dft", "energy_above_hull_meV_per_atom": 115, "magnetic_order": "ferromagnetic", "kind_of_order_is_decided_in_this_method": false}, "notes_on_the_results": {"notes": ["No d or f shell in it has a moment of over 0.25 μB, so the model takes the atoms with the largest moments for its spins. Such moments needn't act as rigid spins, so its temperatures may be far off.", "An oxide or a halide without a gap is often a false metal, whose couplings can be far from the real crystal's.", "In this calculation it is a metal.", "All of one atom's couplings add up to: O2 +80.9 meV. The model fades them out between 12 and 24 Å, and each sum is of the faded ones, though the chief couplings are given whole.", "In the model this order is stable against every small turn, so no spiral, canting or other order lies lower.", "Moments this small change their size as they turn, which the model leaves out, so the temperatures may be wrong by a factor of two or more.", "The magnons are from linear spin-wave theory without anisotropy. Their stiffness is the geometric mean of three principal values that run from 300 to 1300 meV Å². The higher magnons would be broadened by the electrons' spin flips. The model holds these small moments at a fixed size, so its magnons may be far off.", "The response is on a k-mesh of 525 points, with a smearing of 0.1 eV.", "A metal's distant couplings converge slowly. In our test on 142 metals of up to 16 atoms, by the force theorem, a k-mesh 1.5 times as fine, with the couplings faded out by 36 Å, changed the mean-field temperature by a median 1%. It changed those stiffnesses and magnon speeds that we would give as values by a median 3%, and one in ten by over 14%, and it reversed the order's stability against small turns in 9 of the metals.", "The remaining notes are on the crystal's structure and ground state.", "The magnetic order is undecided, since the lowest states are too close to rank with confidence.", "The ground state's Fermi level lies about 0.3 eV below a gap of about 3.3 eV, with 2 holes between them for every 15 atoms. The crystal's carriers and moments are those of holes in its anions' p bands. A functional without exact exchange spreads such holes too far, and so can a hybrid on the same symmetric structure. A real crystal would probably trap them, on single anions or in bonds between two, and not be a magnetic metal."]}, "run_times": {"this_property": ["r²SCAN single point (15 atoms, 100 k-points, spin-polarised, light settings): 14 s on 4 vCPUs (AMD EPYC).", "r²SCAN single point with exchange couplings (15 atoms, 525 k-points, spin-polarised): 5.7 min on 8 vCPUs (Intel Xeon).", "UppASD, classical Heisenberg Monte Carlo temperature scan with the model's ground state and spin waves (6 spins and 4,563 couplings per cell, supercells of some thousands of spins): 7.2 min on 2 vCPUs (AMD EPYC).", "Together these used 61 vCPU-minutes."]}}